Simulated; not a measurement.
{"formula": "Sn2Sb2Te4S", "space_group": "P-3m1", "property": "lattice thermal conductivity", "of": {"temperature_K": 300}, "method": {"name": "harmonic phonons by finite displacements in r²SCAN+rVV10", "program": "Our DFT code for the forces and phonopy 4.13 for the interpolation, with our own scripts for the force constants and sums", "known_error": "In our tests of r²SCAN, 11 of 136 crystals with a measured structure had an imaginary mode, and in 7 crystals whose lowest mode was at 20i to 73i cm⁻¹, VASP's lay within 9 cm⁻¹ of it."}, "notes": ["The values leave out spin–orbit coupling.", "The remaining notes are on the crystal's structure and ground state.", "Without spin–orbit coupling, a narrow gap in r²SCAN+rVV10 of a compound of Sb, Te, Hg or Tl can be too wide as well as too narrow.", "With spin–orbit coupling a gap in r²SCAN+rVV10 is usually too narrow, so it needn't be nearer the real one than the gap without."], "caution": "Some of these results are doubtful; see the notes after them.", "values": {"conductivity_W_per_m_K": null}, "structure": {"cell": {"a": 4.288, "c": 17.281}, "sites": [["Sn", "2d", "1/3", "2/3", 0.0904], ["Sb", "2c", 0, 0, 0.3161], ["Te", "2d", "1/3", "2/3", 0.4135], ["Te", "2d", "1/3", "2/3", 0.7998], ["S", "1a", 0, 0, 0]], "relaxed_in": "r²SCAN+rVV10", "starting_structure": "a calculated one, made by putting other elements into a structure from the Materials Project or the Crystallography Open Database and relaxing it with the learned potential PET-OMat"}, "ground_state": {"method": "r²SCAN+rVV10", "program": "our DFT code", "energy_above_hull_meV_per_atom": 29, "magnetic_order": "none"}, "notes_on_the_results": {"notes": ["No conductivity was calculated, since the Boltzmann equation needs every phonon to be real.", "With so small a gap the electrons are smeared by 0.15 eV, as a metal's are, which can put some of them across it.", "There are imaginary modes at 3 of the 4 wavevectors that were calculated. The lowest calculated mode is 29i cm⁻¹ at M. It has 36% of its kinetic energy on Sn, 30% on S and 29% on Sb. S moves furthest. So the crystal would distort at 0 K, unless zero-point motion prevents it. Heat can make such a structure stable, which harmonic phonons can't show."]}, "run_times": {"this_property": ["Our DFT code, r²SCAN+rVV10 single point (9 atoms, 288 k-points): 15 s on 4 vCPUs (AMD EPYC).", "Our DFT code, r²SCAN+rVV10 single point, 71 runs: from 13 s (9 atoms, 768 k-points) to 2.1 min (18 atoms, 384 k-points) on 16 vCPUs, summing to 74 min.", "phonopy, phonon spectrum and thermal properties from given force constants (9 atoms): 2 s on 4 vCPUs (AMD EPYC).", "phonopy, phonon density of states from given force constants (9 atoms): 2 s on 4 vCPUs (AMD EPYC).", "Together these used 20 vCPU-hours."]}}